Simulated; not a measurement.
{"formula": "Na2Te", "space_group": "Fm-3m", "property": "relaxed structure and ground state", "method": {"name": "vdW-DF-cx", "program": "VASP 6.6.1", "in_general": "The crystal is relaxed with density functional theory in VASP, a plane-wave PAW code, using vdW-DF-cx, a nonlocal van der Waals functional, with spin. DFT starts from a learned potential's guess (PET-MAD or PET-OMat) where that lies near the starting structure, and from the starting structure too where the guess goes far. A few collinear magnetic orders are tried wherever a moment survives, and the relaxation keeps the starting symmetry unless such an order lowers it. All this is at 0 K, for perfectly ordered crystals, without zero-point energy, spin–orbit coupling or a Hubbard U. VASP gives the energies, forces and stresses, and our own optimiser moves the atoms and the cell, with the stress corrected for the finite cutoff.", "caveats": ["Spin–orbit coupling, which is left out, may narrow this gap. In our tests on 257 tellurides, pooled over methods from PBE and r²SCAN to hybrids and G₀W₀, it took 0.2 eV off the gap in the median, and up to 0.6."]}, "structure": {"cell": {"a": 7.321}, "sites": [["Na", "8c", 0.25, 0.25, 0.25], ["Te", "4a", 0, 0, 0]], "relaxed_in": "vdW-DF-cx", "starting_structure": "a measured one from the Crystallography Open Database", "before_relaxation": {"space_group": "Fm-3m", "cell": {"a": 7.331}, "sites": [["Na", "8c", 0.25, 0.25, 0.25], ["Te", "4a", 0, 0, 0]]}}, "values": {"volume_Å3_per_atom": 32.7, "density_g_per_cm3": 2.94, "formation_energy_eV_per_atom": -0.921, "band_gap_eV": 2.08, "least_direct_gap_eV": 2.08, "magnetic_order": "none"}, "measured": ["Measured at an unlisted temperature: a = 7.331 Å (Klemm et al., Zeitschrift für anorganische und allgemeine Chemie 241, 281, 1939; COD 1538741). Cells that old were often given in kX units, and so may be 0.2% too short. The relaxed volume is 0.4% smaller."], "notes_on_the_results": {"notes": ["Relaxed Na₂Te: space group Fm-3m, 3 atoms in the primitive cell, 32.70 Å³ per atom, 2.94 g/cm³", "Neighbours: Na has 4 Te at 3.17 Å [NaTe₄ tetrahedron]. Te has 8 Na at 3.17 Å [TeNa₈ cube]. The shortest Na–Na distance is 3.66 Å.", "Formation energy: −0.921 eV per atom, from bcc Na (space group Im-3m) and trigonal Te (space group P3_121).", "Magnetism: no moments survive from a start with parallel spins.", "Band gap (vdW-DF-cx): 2.08 eV, direct, at Γ. Spin–orbit coupling, which is left out, may narrow this gap. In our tests on 257 tellurides, pooled over methods from PBE and r²SCAN to hybrids and G₀W₀, it took 0.2 eV off the gap in the median, and up to 0.6."]}, "run_times": {"this_calculation": ["The learned potential PET-MAD, first guess at the structure, which DFT may not use (3 atoms): 10 s on 4 vCPUs (AMD EPYC).", "VASP, vdW-DF-cx single point, 2 runs (3 atoms): 13 s (4×4×4 k-mesh, spin-polarised, light settings) and 18 s (6×6×6 k-mesh) on 16 vCPUs.", "The learned potential PET-OMat, finite-difference Hessian to precondition DFT's relaxation (3 atoms): 10 s on 4 vCPUs (AMD EPYC).", "VASP, vdW-DF-cx relaxation (3 atoms, 4×4×4 k-mesh, 3 steps): 33 s on 16 vCPUs (Intel Xeon).", "VASP, vdW-DF-cx single point with band energies (3 atoms, 5×5×5 k-mesh, bands at 31 k-points): 24 s on 16 vCPUs (Intel Xeon).", "Together these used 25 vCPU-minutes."]}}